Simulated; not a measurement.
{"defect": "interstitial O", "place": "2.6 Å into the amorphous Al₂O₃ from interface 1, amorphous Al₂O₃ under amorphous SiO₂", "stack": "amorphous Al₂O₃ on amorphous SiO₂", "series": ["interstitial O in a stack of amorphous Al₂O₃ on amorphous SiO₂, by its depth at interface 1, amorphous Al₂O₃ under amorphous SiO₂"], "model": "The clean cell has 235 atoms and is 11.0 × 11.0 Å in the plane. It repeats 11 Å of amorphous Al₂O₃ and 13 Å of amorphous SiO₂, with no vacuum. The periodic stack has 11 Å of amorphous Al₂O₃ and 13 Å of amorphous SiO₂, with two abrupt interfaces and no hydrogen. Both glasses were melted and quenched together, with walls to keep their cations from mixing, on the learned potential NEP89, and then annealed on the learned potential PET-MAD, while a restraint kept the layers from polarising along the normal. This one was chosen from 8 that r²SCAN relaxed, by their energies, gaps, built-in fields and odd coordinations. r²SCAN aged it by keeping whichever of 140 local disturbances lowered it, and relaxed its atoms and its period at a fixed area. It is one model of many possible local structures.", "method": "Plane-wave PAW DFT in our DFT code, with waves that fade out about a cutoff of 510 eV and end at 561, the one k-point (¼, ¼, ¼) and 0.01 eV of Gaussian smearing. The meta-GGA r²SCAN and the screened hybrid HSE06 each relaxed all the atoms, at a fixed lattice. The learned potential PET-MAD, which knows no charge, relaxed 122 starts near this site and proposed 32 forms. Rough neutral single points, and then the relaxed states' orbitals, suggested which charges could be stable with the Fermi level between about -0.5 and 7.0 eV on HSE06's scale below. No charge past ±4 was tried, nor past ±2 in a cell that differs from the clean one only by an O atom or an added H. r²SCAN relaxed the likeliest forms, and some that were built by rule, with the charge +2, +1, 0, −1 or −2. In each charge that it held, it also relaxed any new form among the lowest two that another learned potential found from those forms and 32 or more distortions. That search had two rounds, whose starts and forms are counted together, repeats included. The second had more and other distortions, and handed up to twice as many forms to r²SCAN. HSE06 relaxed the lowest of them and further starts, with the charge +2, +1, 0, −1 or −2. Each charge's lowest state was then solved again, in every functional, with a free spin and a search for lower electronic states. A charge counts only if it stays at the defect. Its periodic images are removed by this study's own solution of Komsa and Pasquarello's model, with a Gaussian charge and a fitted dipole between layers of calculated permittivity, lined up at the far atoms. As a check, HSE06 relaxed each state again in a cell of twice the area, without that search. A layer's band edges are calculated apart, in the same functional on a k-mesh, and lined up by the potential at its inner atoms. They are the bulk material's, and lack a thin layer's confinement, though a monolayer's are those of the lone sheet. A crystal's have r²SCAN's shift from spin–orbit coupling, which nothing else has, and a glass's lie in the tails of its bands. No energy has vibrations or temperature.", "known_errors": "Against 10 measured levels of dangling bonds at Si and SiC under SiO₂, HSE06 was 0.58 eV off on average (28% of the gap). That failed our check, as it did no better between like cases than predicting no change. On Si its +1/0 levels were on average 0.31 eV too low (28%), and its 0/−1 levels 0.13 eV too high (12%). On SiC those of a C adatom over a second-layer C, which may not be the measured centre, were 2.01 eV too high (62%). Against 46 measured levels of main-group defects in bulk crystals, placed in the middle of such stacks' channels, HSE06 gave a value for 43, and was 0.13 eV off on average (7% of the gap). That missed our marks, but beat predicting no change between like cases. Against 24 measured levels of transition metals placed likewise, HSE06 was 0.18 eV off on average (13% of the gap). That passed our check. Against 9 measured levels in insulators, which are less surely assigned, HSE06 gave a value for 7, and was 0.54 eV off on average (8% of the insulator's calculated gap), mostly too low. That missed our marks, but beat predicting no change between like cases. Against 36 measured valence offsets at insulators, HSE06 was 0.73 eV off on average (36% of their size), mostly too low. That missed our marks, but beat predicting no change between like cases. HSE06's isotropic hyperfine couplings were a median of 22% from 9 measured ones. That missed our marks, but beat predicting no change between like cases. A 4×4 k-mesh moved r²SCAN's formation energies of seven defects by up to 0.03 eV (about 1%) in a stack on Si that is 12 Å wide, and a Si vacancy's by 0.18 eV (about 5%) in one of 11 Å. The search for forms had one round unless the method says two, and it can miss a lower one, above all in a glass. After one round, a harder search put some charge over 0.1 eV lower in r²SCAN in 18 of 70 random defects, by 0.55 eV on average (19% of those formation energies) and up to 1.3. After two, a third round did so in 8 of 50 others, by 0.47 eV on average (23% of those formation energies) and up to 1.0. A state with fewer than two unpaired electrons had our DFT code's light search for lower electronic states, and its standard one lowered none of 180 such states. In 139 defects, VASP's r²SCAN levels on the same structures differed by 0.02 eV on average (0.8% of the first layer's HSE06 gap).", "notes": ["In HSE06's charge −1 and −2 the stack has rebonded well beyond the defect, and an atom over 5 Å away has moved by over 1 Å. Its energy and levels include that rearrangement.", "In HSE06's charge +1, 0 and −2 the added atom has displaced one of the stack's own, which leaves O98 or O96 as the interstitial. ", "In HSE06's charge −1 the added atom has pushed one of the stack's own over 2 Å away. The place given is the added atom's, and the trap may lie several Å from it.", "A cell of twice the area moves HSE06's energy of charge −2 by +0.47 eV, so the values aren't converged to better than that.", "In HSE06's charge −1 the atoms that have moved or rebonded reach nearly or right across the cell, so that form may need its own periodic images. ", "In HSE06 the far atoms' potential fits the model of charge −2 poorly, so its correction is less sure.", "A level within about 1 eV of an edge of amorphous Al₂O₃ may be that of a carrier which the glass traps by itself, beside the defect.", "In charge −1 it lies 0.8 Å into the amorphous Al₂O₃ from interface 1, amorphous Al₂O₃ under amorphous SiO₂.", "In charge −2 it lies 3.7 Å into the amorphous Al₂O₃ from interface 1, amorphous Al₂O₃ under amorphous SiO₂."], "conventions": "Edges, levels and orbitals count from each functional's own valence edge of amorphous Al₂O₃, where that layer comes nearest to the defect. A formation energy has the Fermi level there, and exchanges atoms with O₂ molecules. Atoms keep their numbers in the clean stack. The near atoms' places count from the defect's centre, with z across the layers. Each is at its periodic image nearest that, so a bond may cross the cell's edge. An IAO charge is an atom's charge in our DFT code's intrinsic atomic orbitals. A distortion includes any shift of whole layers against each other, which so small a cell can exaggerate.", "band_edges_eV": {"HSE06": {"amorphous Al₂O₃": {"valence": 0.0, "conduction": 5.44}, "amorphous SiO₂": {"valence": -0.52, "conduction": 6.95}}, "HISS": {"amorphous Al₂O₃": {"valence": 0.0, "conduction": 6.51}, "amorphous SiO₂": {"valence": -0.51, "conduction": 8.03}}, "TASK": {"amorphous Al₂O₃": {"valence": 0.0, "conduction": 6.12}, "amorphous SiO₂": {"valence": -0.52, "conduction": 7.97}}}, "lowest held charges as the Fermi level rises through the gap of amorphous Al₂O₃": {"HSE06": ["+1", "−1", "−2"], "HISS": ["+1", "0", "−1", "−2"], "TASK": ["−1", "−2"]}, "charge_transition_levels": [{"charges": "+1/0", "eV": {"HSE06": 0.99, "HISS": 1.47, "TASK": 0.29}, "against amorphous Al₂O₃": {"in the gap": ["HSE06", "HISS", "TASK", "r²SCAN"]}, "in_HSE06": {"both_charges_can_be_the_lowest": false, "mass_weighted_distortion_angstrom_root_u": 3.9, "from the edges of amorphous Al₂O₃, eV": {"over_valence": 0.99, "under_conduction": 4.45}, "from the edges of amorphous SiO₂, eV": {"over_valence": 1.51, "under_conduction": 5.96}, "at the fixed atoms of charge +1": {"vertical_level_eV": 2.95, "relaxation_energy_eV": 1.96}, "at the fixed atoms of charge 0": {"vertical_level_eV": -0.21}, "eV in a cell of twice the area": 1.0}}, {"charges": "+1/−1", "eV": {"HSE06": 0.92, "HISS": 1.51, "TASK": 0.0}, "against amorphous Al₂O₃": {"in the gap": ["HSE06", "HISS", "TASK"], "under the valence edge": ["r²SCAN"]}, "in_HSE06": {"both_charges_can_be_the_lowest": true, "mass_weighted_distortion_angstrom_root_u": 27.2, "note": "The two charges differ in their bonds, so the distortion and any relaxation energy include that rebonding, which may have a barrier.", "from the edges of amorphous Al₂O₃, eV": {"over_valence": 0.92, "under_conduction": 4.51}, "from the edges of amorphous SiO₂, eV": {"over_valence": 1.45, "under_conduction": 6.03}}}, {"charges": "0/−1", "eV": {"HSE06": 0.86, "HISS": 1.55, "TASK": -0.29}, "against amorphous Al₂O₃": {"in the gap": ["HSE06", "HISS"], "under the valence edge": ["TASK", "r²SCAN"]}, "in_HSE06": {"both_charges_can_be_the_lowest": false, "mass_weighted_distortion_angstrom_root_u": 26.9, "note": "The two charges differ in their bonds, so the distortion and any relaxation energy include that rebonding, which may have a barrier.", "from the edges of amorphous Al₂O₃, eV": {"over_valence": 0.86, "under_conduction": 4.57}, "from the edges of amorphous SiO₂, eV": {"over_valence": 1.38, "under_conduction": 6.09}}}, {"charges": "−1/−2", "eV": {"HSE06": 1.19, "HISS": 1.72}, "against amorphous Al₂O₃": {"in the gap": ["HSE06", "HISS", "TASK", "r²SCAN"]}, "in_HSE06": {"both_charges_can_be_the_lowest": true, "mass_weighted_distortion_angstrom_root_u": 30.6, "note": "The two charges differ in their bonds, so the distortion and any relaxation energy include that rebonding, which may have a barrier.", "from the edges of amorphous Al₂O₃, eV": {"over_valence": 1.19, "under_conduction": 4.24}, "from the edges of amorphous SiO₂, eV": {"over_valence": 1.72, "under_conduction": 5.76}, "at the fixed atoms of charge −1": {"vertical_level_eV": 3.31, "relaxation_energy_eV": 2.11}, "at the fixed atoms of charge −2": {"vertical_level_eV": 0.0, "relaxation_energy_eV": 1.19}}}], "U = E(q+1) + E(q−1) − 2E(q), in eV, by q": {"0": {"HISS": 0.08, "TASK": -0.58}, "−1": {"HSE06": 0.33, "HISS": 0.17, "TASK": 0.4}}, "charge_states": [{"charge": "+1", "formation_energy_eV": {"HSE06": 0.67, "HISS": 0.16}, "in_HSE06": {"net_spin_moment_mu_B": 1, "atoms": [{"atom": "O236", "bonds_angstrom": {"Si132": 1.598, "Al38": 1.691}, "bond_angles_degrees": [116.3], "iao_charge": -0.91}, {"atom": "O98", "bonds_angstrom": {"O128": 1.333, "Al6": 2.018}, "bond_angles_degrees": [97.1], "iao_charge": -0.13, "iao_charge_in_the_clean_stack": -0.91}, {"atom": "Al23", "bonds_angstrom": {"O94": 1.752, "O75": 1.777, "O218": 1.808, "O58": 1.866, "O128": 2.041}, "iao_charge": 1.33, "iao_charge_in_the_clean_stack": 1.32}, {"atom": "Al38", "bonds_angstrom": {"O236": 1.691, "O96": 1.708, "O70": 1.71, "O128": 1.873}, "bond_angles_degrees": [93.8, 98.3, 108.1, 111.3, 115.6, 124.5], "iao_charge": 1.36, "iao_charge_in_the_clean_stack": 1.34}, {"atom": "O128", "bonds_angstrom": {"O98": 1.333, "Al38": 1.873, "Al23": 2.041}, "bond_angles_degrees": [109.7, 114.3, 135.7], "iao_charge": -0.3, "iao_charge_in_the_clean_stack": -0.93}, {"atom": "Si132", "bonds_angstrom": {"O236": 1.598, "O65": 1.605, "O110": 1.61, "O208": 1.685}, "bond_angles_degrees": [104.3, 106.7, 109.1, 109.5, 113.3, 114.0], "iao_charge": 1.78, "iao_charge_in_the_clean_stack": 1.76}], "new_bonds_angstrom": {"Al23–O128": 2.04, "Al38–O236": 1.69, "O98–O128": 1.33, "Si132–O236": 1.6}, "broken_bonds_angstrom": {"Al23–O98": 2.86, "Al38–O98": 2.64, "O128–Si132": 3.27}, "largest_move_of_a_host_atom_angstrom": {"within 5 Å": 2.72, "beyond": 0.18}, "hirshfeld_spins": {"O98": 0.55, "O128": 0.25}, "hyperfine_couplings_MHz": [{"atom": "O98", "isotope": "O-17", "isotropic": -49.1, "principal_values": [-264.5, 57.5, 59.7]}, {"atom": "O128", "isotope": "O-17", "isotropic": -28.4, "principal_values": [-126.7, 19.1, 22.6]}, {"atom": "O110", "isotope": "O-17", "isotropic": -20.3, "principal_values": [-67.7, 3.2, 3.7]}, {"atom": "O189", "isotope": "O-17", "isotropic": -4.4, "principal_values": [-16.4, 1.5, 1.7]}], "localised_orbitals": [{"eV": 1.87, "spin": "down", "filling": 0.0, "share_on_the_near_atoms": 0.94, "largest_shares": {"O98": 0.52, "O128": 0.25}}], "included_correction_for_periodic_images_eV": 0.16, "near_atoms_angstrom": {"O236": [0.02, 0.0], "Si132": [0.04, 1.55, 0.44], "Al38": [-0.34, -0.27], "O208": [1.18, 2.17, -0.64], "O57": [0.71, -2.55, 0.3], "O65": [0.65, 1.75, 1.91], "O110": [-1.39, 2.29, 0.35], "O128": [-2.06, 0.45, -1.82], "O70": [0.7, 0.6, -2.7], "O80": [-1.01, -1.55, 2.3], "O96": [-0.78, -1.78, -2.32], "Si162": [-0.53, -2.73, 1.32], "O98": [-2.0, 1.79, -1.79], "O224": [-1.81, -3.09, 0.33], "Al49": [0.93, 2.47, -2.51], "Al13": [-1.83, -2.86, -1.4], "Al6": [-3.07, 2.06, -0.1], "O218": [-3.3, -1.84, -1.18], "Al23": [-3.96, -0.29, -1.84], "O94": [-4.41, 1.18, -1.01], "O75": [-3.97, 0.17, -3.56], "O58": [5.42, -1.09, -2.33]}}, "change of HSE06's formation energy in a cell of twice the area, eV": -0.03}, {"charge": "0", "in_HSE06": {"net_spin_moment_mu_B": 0, "atoms": [{"atom": "O236", "bonds_angstrom": {"Si132": 1.599, "Al38": 1.7}, "bond_angles_degrees": [112.0], "iao_charge": -0.92}, {"atom": "Al23", "bonds_angstrom": {"O94": 1.754, "O75": 1.79, "O218": 1.842, "O128": 1.889, "O58": 1.904}, "iao_charge": 1.33, "iao_charge_in_the_clean_stack": 1.32}, {"atom": "O98", "bonds_angstrom": {"O128": 1.474, "Al6": 1.877}, "bond_angles_degrees": [78.0], "iao_charge": -0.46, "iao_charge_in_the_clean_stack": -0.91}, {"atom": "Al38", "bonds_angstrom": {"O236": 1.7, "O96": 1.728, "O70": 1.73, "O128": 1.813}, "bond_angles_degrees": [97.6, 102.1, 106.9, 110.8, 118.1, 121.3], "iao_charge": 1.36, "iao_charge_in_the_clean_stack": 1.34}, {"atom": "O128", "bonds_angstrom": {"O98": 1.474, "Al38": 1.813, "Al23": 1.889}, "bond_angles_degrees": [106.1, 107.3, 139.7], "iao_charge": -0.48, "iao_charge_in_the_clean_stack": -0.93}, {"atom": "Si132", "bonds_angstrom": {"O110": 1.587, "O236": 1.599, "O65": 1.618, "O208": 1.697}, "bond_angles_degrees": [103.5, 105.3, 110.5, 112.1, 112.5, 112.6], "iao_charge": 1.76, "iao_charge_in_the_clean_stack": 1.76}], "new_bonds_angstrom": {"Al23–O128": 1.89, "Al38–O236": 1.7, "O98–O128": 1.47, "Si132–O236": 1.6}, "broken_bonds_angstrom": {"Al23–O98": 2.72, "Al38–O98": 2.63, "O128–Si132": 3.24}, "largest_move_of_a_host_atom_angstrom": {"within 5 Å": 2.67, "beyond": 0.25}, "localised_orbitals": [{"eV": 0.24, "spin": "both", "filling": 1.0, "share_on_the_near_atoms": 0.81, "largest_shares": {"O98": 0.47, "O110": 0.15}}], "included_correction_for_periodic_images_eV": 0.0, "near_atoms_angstrom": {"O236": [0.0, 0.0, 0.0], "Si132": [0.06, 1.54, 0.44], "Al38": [-0.49, -0.18, -1.62], "O208": [1.18, 2.21, -0.64], "O110": [-1.35, 2.24, 0.38], "O65": [0.73, 1.72, 1.9], "O57": [0.73, -2.6, 0.34], "O128": [-2.22, 0.38, -1.55], "O70": [0.59, 0.64, -2.68], "O80": [-1.0, -1.6, 2.31], "O96": [-0.78, -1.74, -2.3], "Si162": [-0.53, -2.78, 1.32], "O98": [-2.21, 1.78, -2.01], "Al6": [-2.96, 1.94, -0.3], "O224": [-1.8, -3.1, 0.31], "Al49": [0.89, 2.49, -2.5], "Al13": [-1.83, -2.84, -1.41], "O218": [-3.35, -1.91, -1.2], "Al23": [-3.96, -0.29, -1.83], "O94": [-4.53, 1.18, -1.07], "O75": [-4.0, 0.19, -3.55], "O58": [5.4, -1.11, -2.34]}}, "change of HSE06's formation energy in a cell of twice the area, eV": -0.01}, {"charge": "−1", "formation_energy_eV": {"HSE06": 2.52, "HISS": 3.18}, "in_HSE06": {"net_spin_moment_mu_B": 1, "atoms": [{"atom": "O236", "bonds_angstrom": {"Si132": 1.585, "Al38": 1.733}, "bond_angles_degrees": [135.2], "iao_charge": -0.9}, {"atom": "O70", "bonds_angstrom": {"Al20": 1.837, "Al49": 1.947}, "bond_angles_degrees": [96.6], "iao_charge": -0.6, "iao_charge_in_the_clean_stack": -0.9}, {"atom": "O56", "bonds_angstrom": {"Al10": 1.734, "Al31": 1.797, "Al44": 2.1}, "bond_angles_degrees": [111.5, 116.8, 127.7], "iao_charge": -0.75, "iao_charge_in_the_clean_stack": -0.87}, {"atom": "Al2", "bonds_angstrom": {"O54": 1.749, "O112": 1.756, "O194": 1.773, "O110": 1.841}, "bond_angles_degrees": [102.1, 107.0, 108.5, 110.1, 110.1, 118.7], "iao_charge": 1.36, "iao_charge_in_the_clean_stack": 1.37}, {"atom": "O62", "bonds_angstrom": {"Al34": 1.742, "Al52": 1.807, "Al6": 1.829}, "bond_angles_degrees": [104.7, 110.4, 144.8], "iao_charge": -0.91, "iao_charge_in_the_clean_stack": -0.9}, {"atom": "Al8", "bonds_angstrom": {"O178": 1.82, "O207": 1.826, "O125": 1.876, "O118": 1.902, "O116": 1.91}, "iao_charge": 1.31, "iao_charge_in_the_clean_stack": 1.31}, {"atom": "O77", "bonds_angstrom": {"Si148": 1.606, "Al22": 1.722}, "bond_angles_degrees": [131.3], "iao_charge": -0.93, "iao_charge_in_the_clean_stack": -0.9}, {"atom": "Al11", "bonds_angstrom": {"O57": 1.75, "O128": 1.773, "O64": 1.845, "O121": 1.927, "O118": 2.094}, "iao_charge": 1.32, "iao_charge_in_the_clean_stack": 1.37}], "new_bonds_angstrom": {"Al2–O110": 1.84, "Al5–O89": 2.23, "Al6–O62": 1.83, "Al11–O121": 1.93, "Al11–O128": 1.77, "Al13–O128": 1.77, "Al18–O92": 2.15, "Al30–O128": 1.93, "Al32–O118": 1.99, "Al33–O125": 2.07, "Al38–O218": 1.78, "Al38–O236": 1.73, "Al44–O60": 1.86, "Al52–O194": 1.9, "Si132–O236": 1.59}, "broken_bonds_angstrom": {"Al2–O62": 2.86, "Al8–O77": 2.63, "Al11–O60": 3.01, "Al13–O218": 3.3, "Al22–O219": 3.03, "Al30–O194": 3.79, "Al37–O197": 2.54, "Al38–O70": 3.25, "Al38–O128": 3.8, "O128–Si132": 5.4}, "largest_move_of_a_host_atom_angstrom": {"within 5 Å": 3.79, "beyond": 1.44}, "hirshfeld_spins": {"O70": 0.61, "O56": 0.29}, "hyperfine_couplings_MHz": [{"atom": "O70", "isotope": "O-17", "isotropic": -80.4, "principal_values": [-289.4, 23.5, 24.7]}, {"atom": "O56", "isotope": "O-17", "isotropic": -67.6, "principal_values": [-175.6, -13.9, -13.3]}, {"atom": "Al20", "isotope": "Al-27", "isotropic": -21.0, "principal_values": [-22.5, -21.4, -19.0]}, {"atom": "Al49", "isotope": "Al-27", "isotropic": -15.4, "principal_values": [-16.7, -16.5, -12.9]}], "localised_orbitals": [{"eV": 2.71, "spin": "down", "filling": 0.0, "share_on_the_near_atoms": 0.62, "largest_shares": {"O70": 0.57, "O56": 0.27}}], "included_correction_for_periodic_images_eV": 0.0, "near_atoms_angstrom": {"O236": [-0.66, 0.21, -0.24], "Si132": [-0.24, 1.71, 0.08], "Al38": [-1.73, -0.55, -1.37], "O57": [0.92, -2.03, 0.91], "O208": [1.16, 2.15, -0.7], "O65": [-0.13, 1.98], "O70": [1.03, 0.49, -2.74], "Si162": [-0.44, -2.55, 1.52], "O110": [-1.26, 2.88, -0.52], "O80": [-1.08, -1.54, 2.58], "O96": [-1.04, -2.01, -2.31], "O224": [-1.57, -2.82, 0.29], "O98": [-2.54, 0.95, -1.91], "Al11": [2.0, -2.89, -0.16], "O64": [3.2, -1.52, -0.4], "Al49": [1.06, 2.43, -2.52], "O128": [0.78, -3.4, -1.35], "Al13": [-0.98, -3.51], "Al31": [3.63, -0.32, -1.73], "Al6": [-3.14, 2.44, -0.94], "Al20": [0.13, 0.48, -4.35], "O56": [3.05, -0.06, -3.41], "Al2": [-0.52, 4.5, -0.99], "O112": [0.58, 4.19, -2.32], "O121": [2.5, -4.18, 1.19], "O54": [0.38, 5.16, 0.34], "O62": [-3.01, 3.75, -2.2], "Al10": [3.01, 1.43, -4.3], "O118": [3.45, -4.07, -1.11], "O194": [-1.61, -5.16, -1.41], "O178": [-3.86, -4.07, -0.8], "Al44": [3.1, -1.72, -4.69], "O207": [5.47, -2.72, 0.15], "Al34": [-2.74, 4.08, -3.89], "Al22": [3.21, -5.45, 0.05], "Al52": [-3.43, 5.28, -1.33], "Al8": [5.35, -4.0, -1.14], "O125": [5.2, -3.4, -2.91], "O77": [4.73, 5.41, 0.86], "Si148": [5.09, 5.32, 2.43], "O116": [-5.49, 5.28, -1.96]}}, "higher_forms_without_the_electronic_search": {"HSE06": [{"eV_higher": 0.05, "net_spin_moment_mu_B": 1, "new_bonds_angstrom": {"Al2–O110": 1.84, "Al6–O62": 1.83, "Al11–O121": 1.9, "Al11–O128": 1.77, "Al13–O128": 1.78, "Al30–O128": 1.99, "Al32–O118": 1.95, "Al33–O125": 1.89, "Al38–O218": 2.02, "Al38–O236": 1.76, "Al44–O60": 1.85, "Al52–O194": 1.86, "Si132–O236": 1.58}, "broken_bonds_angstrom": {"Al2–O62": 2.72, "Al8–O77": 3.05, "Al9–O125": 2.71, "Al11–O60": 2.97, "Al13–O218": 3.32, "Al22–O219": 3.06, "Al30–O194": 3.71, "Al38–O128": 3.74, "Al47–O116": 2.83, "O128–Si132": 5.54}}]}}, {"charge": "−2", "formation_energy_eV": {"HSE06": 3.71, "HISS": 4.9}, "in_HSE06": {"net_spin_moment_mu_B": 0, "atoms": [{"atom": "O236", "bonds_angstrom": {"Si132": 1.588, "Al38": 1.731}, "bond_angles_degrees": [111.6], "iao_charge": -0.93}, {"atom": "Al5", "bonds_angstrom": {"O79": 1.769, "O87": 1.77, "O100": 1.851, "O89": 1.865}, "bond_angles_degrees": [97.6, 99.0, 103.2, 107.0, 112.2, 131.4], "iao_charge": 1.35, "iao_charge_in_the_clean_stack": 1.37}, {"atom": "O99", "bonds_angstrom": {"Al3": 1.736, "Al37": 1.74}, "bond_angles_degrees": [119.4], "iao_charge": -0.95, "iao_charge_in_the_clean_stack": -0.92}, {"atom": "Al30", "bonds_angstrom": {"O177": 1.753, "O128": 1.809, "O194": 1.831, "O60": 1.901, "O72": 2.189}, "iao_charge": 1.34, "iao_charge_in_the_clean_stack": 1.33}, {"atom": "O96", "bonds_angstrom": {"Al33": 1.828, "Al13": 1.834, "Al45": 1.873}, "bond_angles_degrees": [92.5, 127.4, 135.7], "iao_charge": -0.9, "iao_charge_in_the_clean_stack": -0.89}, {"atom": "O175", "bonds_angstrom": {"Al25": 1.822, "Al20": 1.892, "Al36": 1.977}, "bond_angles_degrees": [91.2, 95.7, 118.8], "iao_charge": -0.89, "iao_charge_in_the_clean_stack": -0.85}, {"atom": "Al37", "bonds_angstrom": {"O101": 1.713, "O99": 1.74, "O221": 1.782, "O100": 1.843}, "bond_angles_degrees": [88.7, 95.9, 95.9, 120.3, 122.6, 125.0], "iao_charge": 1.35, "iao_charge_in_the_clean_stack": 1.35}, {"atom": "O197", "bonds_angstrom": {"Si155": 1.629, "Al27": 1.74}, "bond_angles_degrees": [161.0], "iao_charge": -0.93, "iao_charge_in_the_clean_stack": -0.89}], "new_bonds_angstrom": {"Al5–O89": 1.87, "Al13–O128": 1.84, "Al30–O128": 1.81, "Al33–O96": 1.83, "Al38–O236": 1.73, "Al45–O96": 1.87, "Al51–O73": 1.84, "Si132–O236": 1.59}, "broken_bonds_angstrom": {"Al5–O99": 2.46, "Al30–O96": 3.48, "Al30–O175": 2.57, "Al37–O197": 2.8, "Al38–O96": 4.1, "Al51–O114": 2.69, "O128–Si132": 4.38}, "largest_move_of_a_host_atom_angstrom": {"within 5 Å": 3.17, "beyond": 3.1}, "localised_orbitals": [{"eV": 0.2, "spin": "both", "filling": 1.0, "share_on_the_near_atoms": 0.61, "largest_shares": {"O236": 0.3, "O98": 0.08, "O110": 0.06, "O92": 0.06}}], "included_correction_for_periodic_images_eV": 0.13, "near_atoms_angstrom": {"O236": [-0.24, 0.03, -0.07], "Si132": [-0.08, 1.56, 0.31], "Al38": [-0.82, -0.17, -1.68], "O208": [1.13, 2.16, -0.68], "O65": [0.44, 1.77, 1.84], "O57": [0.62, -2.58, 0.32], "O110": [-1.42, 2.4, 0.06], "O70": [0.4, 0.62, -2.69], "O80": [-1.13, -1.6, 2.21], "O98": [-2.39, 0.64], "Si162": [-0.72, -2.78, 1.16], "O128": [-1.03, -1.76, -2.39], "Al6": [-3.04, 1.82, -0.41], "Al49": [0.81, 2.43, -2.53], "O224": [-1.96, -3.11, 0.15], "Al13": [-2.38, -2.84, -1.74], "O60": [1.68, -2.92, -2.36], "Al30": [-0.05, -3.1, -3.1], "Al20": [0.1, 0.57, -4.48], "O194": [-1.13, -4.2, -2.1], "O175": [0.26, -1.27, -4.88], "O96": [-3.52, -2.88, -3.17], "Al36": [-1.66, -1.56, -5.28], "O72": [-3.31, -4.74], "O177": [0.63, -4.4, -4.06], "Al33": [-4.73, -1.72, -3.92], "Al25": [0.72, -1.76, -6.58], "Al45": [-3.31, -3.81, -4.78], "O87": [4.66, 0.01, -7.58], "O89": [-3.81, -1.17, -8.13], "O221": [3.47, -1.74, -9.17], "O79": [-4.31, 1.36, -9.04], "Al27": [4.01, -3.39, -8.82], "Al5": [-5.18, -0.18, -8.9], "Al3": [2.38, -10.02], "O99": [3.88, 0.63, -10.2], "Al37": [3.87, -1.01, -10.75], "O100": [-5.3, -1.06, -10.53], "O197": [4.58, -3.7, -10.43], "O101": [3.11, -1.42, 12.11], "Si155": [5.03, -4.51, -11.77]}}, "change of HSE06's formation energy in a cell of twice the area, eV": 0.47, "higher_forms_without_the_electronic_search": {"HSE06": [{"net_spin_moment_mu_B": 0, "new_bonds_angstrom": {"Al2–O110": 1.83, "Al5–O89": 1.88, "Al6–O62": 1.83, "Al11–O121": 1.92, "Al11–O128": 1.77, "Al13–O128": 1.79, "Al18–O92": 2.21, "Al30–O128": 1.97, "Al32–O118": 1.94, "Al33–O125": 1.9, "Al38–O218": 1.96, "Al38–O236": 1.76, "Al44–O60": 1.85, "Al52–O194": 1.89, "Si132–O236": 1.58}, "broken_bonds_angstrom": {"Al2–O62": 2.77, "Al5–O99": 2.61, "Al8–O77": 2.98, "Al9–O125": 2.58, "Al11–O60": 2.99, "Al13–O218": 3.22, "Al22–O219": 3.1, "Al30–O194": 3.72, "Al37–O197": 2.83, "Al38–O128": 3.84, "Al47–O116": 2.74, "O128–Si132": 5.48}}]}}], "to_add_to_HSE06's_formation_energies_eV": {"with O from amorphous Al₂O₃ that is in equilibrium with the element Al": 5.0}, "HSE06's levels beyond that range, without the electronic search, eV": {"+2/+1": -0.83}, "agreement_of_the_functionals": {"formation_energies_of_one_sign": "4 of 4"}, "run_times": ["r²SCAN relaxation in our DFT code (235 atoms): 40 s on 16 vCPUs (AMD EPYC).", "search of the defect's forms with the learned potential PET-MAD, 2 runs (236 atoms): 517 to 547 s each on 16 vCPUs (AMD EPYC, Intel Xeon).", "r²SCAN single point with a search for lower states in our DFT code (235 atoms): 67 s on 16 vCPUs (AMD EPYC).", "r²SCAN rough single points on the proposed forms in our DFT code, 8 runs (236 atoms): 87 to 191 s each on 16 vCPUs (AMD EPYC 9755, Intel Xeon 6975P-C, Intel Xeon Platinum 8175M).", "r²SCAN relaxation in our DFT code, 40 runs (235 to 236 atoms): 10 to 24 s each on one H100.", "relaxations with a learned potential, and not DFT, 7 runs (236 atoms): 11 to 27 s each on one shared H100.", "r²SCAN single point with a search for lower states in our DFT code, 6 runs (236 atoms): 10 to 12 s each on one H100.", "HSE06 relaxation in our DFT code, 2 runs (235 to 470 atoms): 16 to 18 s each on one H200.", "HSE06 single point with a search for lower states in our DFT code (235 atoms): 25 s on one H200.", "HSE06 relaxation in our DFT code, 12 runs (236 to 471 atoms): 12 to 80 s each on one H100.", "HSE06 single point with a search for lower states in our DFT code, 8 runs (236 atoms): 25 to 60 s each on one H100.", "HISS single point with a search for lower states in our DFT code, 4 runs (236 atoms): 38 to 44 s each on one H100.", "HISS single point with a search for lower states in our DFT code (235 atoms): 36 s on one H200.", "TASK single point with a search for lower states in our DFT code, 4 runs (236 atoms): 10 to 11 s each on one H100.", "TASK single point with a search for lower states in our DFT code (235 atoms): 71 s on 16 vCPUs (AMD EPYC)."]}